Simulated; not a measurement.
{"material": "amorphous SiO₂/largely crystalline HfO₂ with an oxide layer of 50% Ga and 50% Po", "family": "dipole layers between amorphous silica and largely crystalline hafnia", "design": {"dopant": "Ga", "codopant": "Po", "share": 50}, "added_cations_1e14_per_cm2": {"Ga": 3.63, "Po": 3.63}, "method": "Learned potentials made this structure. NEP89 quenched the two films, and PET-MAD relaxed them, and then, with every mass set to 25 u, melted the middle of the stack at 5000 K, held it at 3200 K for 4.5 ps, cooled it to 1400 K in 9 ps and then to 100 K, and relaxed it. r²SCAN at 500 eV (PAW, Γ point, dipole correction) then relaxed it for up to 12 steps, towards 0.12 eV/Å. Atoms tagged 0 stayed where the potentials put them, and those tagged 2 moved as one body. The undoped stacks' and crystalline oxides' values were calculated beforehand in the DFT code, with the same PAW files. A threshold shift is the vacuum step of a blank, which is the same stack with a layer of HfO₂, less this stack's.", "check_against_measurements": "This method missed its check: for six elements, differences between mean shifts were 0.32 V off, where 0.25 was allowed and predicting no change gives 0.44. That supports a large change's direction, and not its size. The other quantities are unchecked. No measured shift was compared for Ga. No measured shift was compared for Po.", "limits": "There is no silicon channel, gate metal or fixed charge, and the layer was put at the interface by hand. The potentials have no explicit long-range electrostatics. PET-MAD's energies favour large dipoles more than r²SCAN's do, so it probably exaggerates differences between layers. The slab's free faces can set its gap. The melt's height is fixed by an assumed volume for each oxide, which the added thickness mostly repeats.", "note": "This is one small glass. Its step scatters from glass to glass by 0.6 to 1.2 V, depending on the layer, so only the mean of many is a prediction. A state's shares are as the DFT code divides it among the atoms, and another division would give other shares.", "zero_of_the_shifts": "The blank only adds HfO₂ to HfO₂, which should shift nothing, yet its vacuum step lies 0.26 ± 0.05 V from that of the stack with no layer, for an unknown cause. So the zero of these shifts is unsure by about that much, and those from the blank were mostly more negative than the measured ones.", "threshold_shift_of_all_cells_V": {"mean": -0.516, "standard_error": 0.066, "cells": 127, "mean_from_the_stack_with_no_layer": -0.252}, "r2SCAN": {"vacuum_step_hafnia_less_silica_eV": -1.302, "slab_gap_eV": 3.715, "highest_filled_state_shares": {"O": 0.94, "Si": 0.0, "Hf": 0.05, "Ga": 0.0, "Po": 0.01}, "lowest_empty_state_shares": {"O": 0.46, "Si": 0.03, "Hf": 0.03, "Ga": 0.01, "Po": 0.47}, "threshold_shift_V": -0.199, "largest_force_left_eV_per_angstrom": 0.412, "dopants": {"Ga": {"effective_coordination_number": 4.1, "oxygen_bond_angstrom": 1.862, "share_of_its_oxygens_on_Si": 0.56, "share_of_its_oxygens_on_Hf": 0.44}, "Po": {"effective_coordination_number": 3.45, "oxygen_bond_angstrom": 2.056, "share_of_its_oxygens_on_Si": 0.54, "share_of_its_oxygens_on_Hf": 0.31}}, "Si_O_Si_bridges": 40, "oxygens_on_one_Si": 16, "O_O_bonds": 0}, "structure_from_the_learned_potentials": {"cell_angstrom": [10.5, 10.5, 29.0], "elements": "O Si O O O O Si O O O Si O O O Si O O Si O Si O Si O O O Si O Si Si O Si Si O O O O Si O O O O O Si O O O O O Si Si Si Si O O O O O O O O Si O O Si Si Si O O Si O Si O O Hf O Hf Hf Hf Hf O Hf O Hf Hf O O Hf O Hf O Hf O Hf O O Hf O O O Hf O Hf O O O O O O O O O O Hf O O O O O O O O O O O Hf Hf Hf O Hf O O Hf O O O O Hf O Hf O Hf O O O O Ga O O O O O Ga O O O Ga O Po O O Ga O O Po Po Po", "tags": "0101000010011010010001010111010000100011110111101101010110111110100100111122112212211212121122221111122122211221212221111222122111121211122221211111111111111111111111", "positions_angstrom": [[2.121, 7.28, 5.157], [7.255, 9.244, 9.37], [10.264, 1.556, 7.892], [2.864, 1.652, 14.386], [2.691, 8.242, 7.646], [8.355, 8.876, 6.712], [4.831, 10.38, 6.041], [0.05, 10.174, 5.931], [0.648, 9.684, 13.617], [6.27, 8.581, 8.279], [0.687, 0.964, 6.668], [7.677, 7.768, 12.392], [1.28, 2.846, 9.995], [10.127, 7.461, 5.528], [1.208, 6.913, 11.307], [0.096, 8.623, 7.944], [5.405, 4.219, 6.307], [5.6, 4.97, 10.057], [1.073, 3.748, 7.497], [0.381, 2.865, 8.651], [3.674, 9.359, 5.462], [8.532, 3.563, 10.387], [3.021, 3.514, 5.634], [5.039, 3.705, 15.775], [0.8, 4.905, 5.173], [10.127, 0.206, 12.869], [7.487, 4.869, 16.322], [3.926, 0.884, 13.473], [0.868, 6.426, 5.741], [5.843, 1.824, 9.849], [1.425, 3.586, 5.921], [3.498, 0.993, 8.263], [4.831, 1.484, 5.566], [4.603, 10.494, 7.633], [2.065, 7.814, 12.33], [6.742, 6.724, 6.55], [9.913, 8.779, 6.482], [4.023, 2.496, 7.865], [3.396, 1.148, 9.862], [4.482, 3.808, 10.449], [8.365, 8.197, 9.889], [7.15, 4.39, 10.193], [6.857, 8.356, 6.793], [5.456, 6.174, 11.123], [9.487, 4.088, 11.607], [9.457, 3.612, 9.066], [8.197, 1.994, 10.779], [1.055, 6.288, 7.359], [4.729, 5.121, 15.008], [7.777, 5.022, 14.748], [1.317, 7.613, 8.249], [8.908, 8.189, 11.427], [0.813, 2.128, 5.518], [10.128, 7.183, 11.607], [2.126, 0.716, 7.411], [6.644, 10.028, 10.736], [4.316, 1.78, 12.155], [6.137, 9.443, 5.797], [3.239, 9.976, 13.072], [1.511, 7.414, 9.806], [7.17, 0.991, 10.071], [0.379, 1.362, 12.091], [6.219, 5.412, 14.051], [5.452, 5.758, 6.92], [2.09, 8.916, 13.512], [3.242, 7.932, 6.129], [4.287, 6.706, 6.313], [7.791, 0.196, 8.79], [4.372, 2.923, 6.322], [5.309, 5.519, 8.527], [4.456, 2.186, 10.595], [2.177, 8.199, 14.948], [4.327, 4.423, 20.236], [7.652, 5.692, 18.41], [2.586, 3.468, 21.822], [4.337, 4.883, 22.308], [6.115, 8.13, 16.531], [9.575, 3.312, 19.703], [4.336, 10.13, 22.321], [6.091, 5.995, 22.028], [6.041, 8.331, 19.756], [9.585, 3.465, 21.826], [0.836, 4.88, 22.308], [2.531, 8.265, 19.693], [9.695, 1.831, 18.242], [2.586, 0.743, 22.025], [9.492, 8.625, 19.753], [4.335, 8.756, 23.793], [0.844, 0.624, 18.563], [7.832, 3.507, 23.78], [4.354, 0.258, 18.208], [7.752, 2.108, 19.773], [9.587, 2.214, 23.41], [2.586, 8.717, 21.838], [4.333, 3.511, 23.779], [0.837, 10.128, 22.321], [5.507, 8.19, 13.757], [7.957, 7.301, 19.765], [1.01, 2.097, 19.888], [0.904, 5.771, 18.27], [7.469, 9.173, 15.34], [7.838, 4.88, 22.311], [0.836, 6.315, 23.839], [7.881, 9.931, 20.148], [4.337, 1.072, 23.838], [6.084, 3.47, 21.824], [6.084, 8.718, 21.838], [0.851, 4.651, 20.165], [7.898, 4.632, 20.209], [0.837, 1.07, 23.84], [0.839, 3.509, 23.779], [8.309, 3.649, 14.16], [2.587, 7.462, 23.417], [6.268, 4.178, 18.282], [7.842, 6.314, 23.842], [9.586, 0.737, 22.03], [6.088, 0.743, 22.028], [0.622, 7.326, 19.599], [9.551, 4.794, 18.276], [7.856, 1.885, 16.399], [0.717, 9.875, 20.221], [9.588, 5.993, 22.023], [9.585, 8.714, 21.836], [4.336, 6.316, 23.837], [5.824, 3.005, 19.777], [7.835, 10.128, 22.323], [6.087, 2.218, 23.408], [9.651, 9.818, 18.082], [2.614, 3.391, 19.716], [5.938, 1.626, 17.957], [3.346, 4.901, 14.29], [2.587, 2.219, 23.407], [4.626, 9.957, 20.017], [2.585, 5.995, 22.023], [2.182, 4.266, 17.94], [2.501, 9.822, 18.446], [7.916, 0.735, 18.309], [7.837, 1.069, 23.843], [9.588, 7.461, 23.417], [0.837, 8.756, 23.793], [6.088, 7.464, 23.419], [4.272, 7.455, 20.059], [7.832, 8.755, 23.795], [6.39, 9.59, 18.046], [4.038, 1.959, 19.509], [6.5, 3.141, 16.72], [8.708, 6.313, 14.417], [9.034, 0.745, 13.957], [2.431, 1.482, 17.308], [1.552, 5.364, 11.402], [0.298, 6.4, 16.459], [6.09, 6.81, 12.662], [8.22, 7.384, 17.048], [6.028, 6.979, 18.161], [0.351, 2.674, 15.393], [3.203, 7.685, 16.319], [2.491, 7.121, 17.899], [6.794, 9.796, 13.518], [9.278, 9.72, 11.852], [5.323, 0.573, 14.272], [9.089, 2.242, 15.058], [4.72, 6.562, 15.855], [4.363, 9.131, 16.698], [9.589, 7.731, 15.61], [0.9, 3.444, 11.922], [2.302, 3.007, 15.827]]}, "structure_after_r2SCAN": {"cell_angstrom": [10.5, 10.5, 29.0], "elements": "O Si O O O O Si O O O Si O O O Si O O Si O Si O Si O O O Si O Si Si O Si Si O O O O Si O O O O O Si O O O O O Si Si Si Si O O O O O O O O Si O O Si Si Si O O Si O Si O O Hf O Hf Hf Hf Hf O Hf O Hf Hf O O Hf O Hf O Hf O Hf O O Hf O O O Hf O Hf O O O O O O O O O O Hf O O O O O O O O O O O Hf Hf Hf O Hf O O Hf O O O O Hf O Hf O Hf O O O O Ga O O O O O Ga O O O Ga O Po O O Ga O O Po Po Po", "tags": "0101000010011010010001010111010000100011110111101101010110111110100100111122112212211212121122221111122122211221212221111222122111121211122221211111111111111111111111", "positions_angstrom": [[2.121, 7.28, 5.157], [7.283, 9.197, 9.368], [10.264, 1.556, 7.892], [2.944, 2.001, 14.143], [2.691, 8.242, 7.646], [8.355, 8.876, 6.712], [4.831, 10.38, 6.041], [0.05, 10.174, 5.931], [0.594, 9.637, 13.592], [6.27, 8.581, 8.279], [0.687, 0.964, 6.668], [7.676, 7.738, 12.422], [1.299, 2.828, 9.976], [10.127, 7.461, 5.528], [1.224, 6.896, 11.326], [0.096, 8.623, 7.944], [5.405, 4.219, 6.307], [5.618, 4.938, 10.032], [1.073, 3.748, 7.497], [0.381, 2.865, 8.651], [3.674, 9.359, 5.462], [8.542, 3.538, 10.41], [3.021, 3.514, 5.634], [5.125, 3.77, 15.798], [0.8, 4.905, 5.173], [10.09, 0.164, 12.814], [7.597, 4.876, 16.238], [3.944, 0.97, 13.428], [0.868, 6.426, 5.741], [5.898, 1.784, 9.702], [1.425, 3.586, 5.921], [3.498, 0.993, 8.263], [4.831, 1.484, 5.566], [4.603, 10.494, 7.633], [2.082, 7.848, 12.311], [6.742, 6.724, 6.55], [9.913, 8.779, 6.482], [4.023, 2.496, 7.865], [3.434, 1.128, 9.864], [4.534, 3.755, 10.427], [8.334, 8.1, 9.899], [7.168, 4.372, 10.194], [6.857, 8.356, 6.793], [5.444, 6.142, 11.076], [9.495, 4.021, 11.65], [9.47, 3.61, 9.093], [8.196, 1.964, 10.774], [1.055, 6.288, 7.359], [4.767, 5.179, 15.059], [7.737, 4.954, 14.634], [1.317, 7.613, 8.249], [8.896, 8.134, 11.433], [0.813, 2.128, 5.518], [10.141, 7.166, 11.64], [2.126, 0.716, 7.411], [6.646, 10.011, 10.699], [4.562, 1.679, 12.084], [6.137, 9.443, 5.797], [3.123, 10.137, 13.029], [1.496, 7.37, 9.804], [7.213, 0.956, 10.018], [0.35, 1.317, 12.036], [6.205, 5.491, 14.03], [5.452, 5.758, 6.92], [2.09, 8.975, 13.469], [3.242, 7.932, 6.129], [4.287, 6.706, 6.313], [7.892, 0.123, 8.796], [4.372, 2.923, 6.322], [5.309, 5.519, 8.527], [4.554, 2.137, 10.535], [2.267, 8.312, 14.923], [4.51, 4.464, 20.202], [7.829, 5.725, 18.383], [2.773, 3.54, 21.798], [4.523, 4.954, 22.284], [6.272, 8.127, 16.596], [9.743, 3.393, 19.686], [4.522, 10.201, 22.298], [6.277, 6.066, 22.004], [6.238, 8.386, 19.769], [9.772, 3.536, 21.802], [1.022, 4.951, 22.284], [2.599, 8.385, 19.641], [9.833, 1.947, 18.208], [2.772, 0.814, 22.002], [9.663, 8.708, 19.745], [4.522, 8.827, 23.769], [0.982, 0.719, 18.485], [8.019, 3.579, 23.757], [4.646, 0.242, 18.221], [7.92, 2.189, 19.783], [9.774, 2.285, 23.386], [2.772, 8.788, 21.814], [4.519, 3.582, 23.755], [1.024, 10.2, 22.298], [5.278, 8.298, 13.355], [8.155, 7.371, 19.691], [1.182, 2.178, 19.825], [1.043, 5.839, 18.185], [7.401, 8.951, 15.099], [8.025, 4.952, 22.287], [1.022, 6.386, 23.815], [8.05, 9.998, 20.134], [4.523, 1.143, 23.814], [6.27, 3.542, 21.8], [6.27, 8.789, 21.814], [1.026, 4.743, 20.118], [8.101, 4.722, 20.183], [1.023, 1.142, 23.816], [1.026, 3.58, 23.755], [8.011, 3.515, 14.039], [2.773, 7.533, 23.393], [6.469, 4.191, 18.27], [8.028, 6.386, 23.818], [9.772, 0.809, 22.006], [6.275, 0.814, 22.004], [0.732, 7.376, 19.525], [9.718, 4.843, 18.215], [7.985, 1.912, 16.353], [0.921, 9.901, 20.184], [9.774, 6.064, 22.0], [9.771, 8.785, 21.813], [4.523, 6.387, 23.813], [5.958, 3.036, 19.747], [8.021, 10.199, 22.3], [6.273, 2.29, 23.385], [9.798, 9.918, 18.077], [2.761, 3.504, 19.673], [6.146, 1.663, 17.959], [3.33, 5.01, 14.437], [2.774, 2.29, 23.383], [4.976, 10.137, 20.035], [2.772, 6.066, 21.999], [2.326, 4.345, 17.871], [2.74, 10.005, 18.476], [8.111, 0.825, 18.31], [8.023, 1.14, 23.819], [9.774, 7.532, 23.393], [1.023, 8.827, 23.769], [6.275, 7.535, 23.395], [4.389, 7.661, 19.959], [8.018, 8.826, 23.771], [6.588, 9.608, 18.017], [4.115, 2.058, 19.263], [6.628, 3.182, 16.673], [8.846, 6.08, 14.26], [8.991, 0.699, 13.89], [2.091, 1.54, 16.971], [1.548, 5.353, 11.514], [0.44, 6.346, 16.31], [6.046, 6.827, 12.587], [8.37, 7.362, 16.92], [6.19, 6.972, 18.202], [0.29, 2.945, 14.834], [3.331, 7.798, 16.261], [2.565, 7.266, 17.825], [6.656, 9.781, 13.415], [9.25, 9.681, 11.793], [5.244, 0.534, 14.319], [9.058, 2.257, 14.875], [4.839, 6.655, 15.852], [4.53, 9.179, 16.69], [9.655, 7.527, 15.407], [0.9, 3.378, 11.913], [2.15, 3.144, 15.659]]}, "run_times": ["melt and quench of 2 cells with the learned potential PET-MAD, 64 runs (166 atoms): 2,006 to 6,921 s each on 4 vCPUs (AMD EPYC, Intel Xeon).", "r²SCAN relaxation, 128 runs (166 atoms): 451 to 1,874 s each on 16 vCPUs (AMD EPYC, Intel Xeon).", "HSE06 single point, 4 runs (166 atoms): 658 to 1,834 s each on 16 vCPUs (AMD EPYC, Intel Xeon)."]}